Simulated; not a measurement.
{"formula": "CrRh4Ir", "space_group": "Cmmm", "property": "plasma frequency and Fermi velocity", "method": {"name": "r²SCAN", "program": "The DFT code and BoltzTraP2 26.3.1", "known_error": "In our tests on 28 metals, its plasma frequencies missed the measured ones by 13% in the median and were mostly too high, most of all in the magnets Fe and FeSn, at 1.7 and 2.6 times the measured."}, "notes": ["BoltzTraP2 interpolated the bands from 7553 irreducible k-points. The sums over the Fermi surface are at 300 K, without spin–orbit coupling. The plasma frequency is Drude's, unscreened. All electrons are taken to have one mean free path λ, which isn't calculated. Correlations that make electrons heavier are left out.", "These are the figures of the magnetic order that is given, and can change much with that order.", "The remaining notes are on the crystal's structure and ground state.", "r²SCAN can give a metal moments that are too large, or that the real one lacks, and can choose the wrong order."], "values": {"plasma_frequency_eV": 6.65, "rms_fermi_velocity_1e5_m_per_s": 5.24, "resistivity_times_mean_free_path_1e-16_ohm_m2": 6.26, "lowest_plasma_frequency_eV": 5.83, "highest_plasma_frequency_eV": 7.09, "resistivity_times_mean_free_path_along_best_axis_1e-16_ohm_m2": 5.62, "resistivity_times_mean_free_path_along_worst_axis_1e-16_ohm_m2": 7.77, "spin_polarisation_of_current_percent": 38}, "structure": {"cell": {"a": 3.79, "b": 11.401, "c": 3.789}, "sites": [["Cr", "2a", 0, 0, 0], ["Rh", "4i", 0, 0.3365, 0], ["Rh", "4j", 0, 0.1641, 0.5], ["Ir", "2c", 0.5, 0, 0.5]], "relaxed_in": "r²SCAN", "starting_structure": "a calculated one from the Alexandria database"}, "ground_state": {"method": "r²SCAN", "program": "dft", "energy_above_hull_meV_per_atom": 0, "magnetic_order": "ferromagnetic"}, "notes_on_the_results": {"notes": ["The plasma frequency is 7.09 eV along c, 6.97 along a and 5.83 along b, with a root mean square of 6.65.", "The resistivity times λ is 5.62 × 10⁻¹⁶ Ω m² along c, 5.79 along a and 7.77 along b, with a harmonic mean of 6.26.", "The mean plasma frequency is 5.52 eV for the majority spin and 3.72 eV for the minority spin, which add in squares. In these sums the two spins have 0.54 and 0.30 states per eV and atom, with root-mean-square velocities of 5.40 and 4.93 × 10⁵ m/s. With one relaxation time, the current's spin polarisation is 38%, in favour of the majority spin."]}, "run_times": {"this_property": ["r²SCAN single point with band energies, 25 runs (6 atoms, 1,280 k-points, spin-polarised): from 13 s (bands at 156 k-points) to 26 s (bands at 629 k-points) on 16 vCPUs (AMD EPYC), summing to 8.2 min.", "BoltzTraP2, band interpolation and Boltzmann transport, 4 runs (6 atoms, 19 bands): from 15 s (156 irreducible k-points) to 73 s (2,621 irreducible k-points) on 4 vCPUs (AMD EPYC), summing to 2.2 min.", "BoltzTraP2, band interpolation and Boltzmann transport (6 atoms, 19 bands, 7,553 irreducible k-points): 4.3 min on 32 vCPUs (AMD EPYC).", "Together these used 4.7 vCPU-hours."]}}